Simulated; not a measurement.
{"formula": "Rb2BiPuTe4", "space_group": "P2/m", "property": "band gap", "method": {"name": "HSE06, without phonons or spin–orbit coupling", "program": "dft", "known_error": "We have no test on such magnets, and in our tests on four magnetic dioxides of actinides HSE06 missed the measured gap by 0.3 eV on average."}, "notes": ["Whether the gap is direct is judged in the zone of the magnetic cell, which is twice as large as the crystal's primitive cell and folds its bands.", "Spin–orbit coupling, which is left out, splits a partly filled f shell, and may change this gap markedly.", "The remaining notes are on the crystal's structure and ground state.", "A partly filled 5f shell has several states in r²SCAN, and a calculation can end in one that is up to 0.1 eV per atom above the lowest, with another gap and another ranking of the magnetic orders.", "r²SCAN+rVV10 can choose the wrong magnetic order, or give one to a crystal that really has none."], "caution": "The crystal's structure or ground state is in some doubt; see the notes after the results.", "values": {"band_gap_eV": 1.69, "gap_type": "indirect, but nearly direct", "least_direct_gap_eV": 1.71, "band_gap_with_spin_orbit_eV": null}, "structure": {"cell": {"a": 7.947, "b": 4.614, "c": 8.813, "beta": 107.62}, "sites": [["Rb", "1a", 0, 0, 0], ["Rb", "1e", 0.5, 0.5, 0], ["Bi", "1f", 0, 0.5, 0.5], ["Pu", "1g", 0.5, 0, 0.5], ["Te", "2m", 0.2353, 0, 0.7046], ["Te", "2n", 0.2662, 0.5, 0.2956]], "relaxed_in": "r²SCAN+rVV10", "starting_structure": "a calculated one from the Alexandria database"}, "ground_state": {"method": "r²SCAN+rVV10", "program": "dft", "energy_above_hull_meV_per_atom": 2, "band_gap_eV": 0.6, "band_gap_with_spin_orbit_eV": 0.53, "magnetic_order": "antiferromagnetic"}, "notes_on_the_results": {"notes": ["HSE06 with spin–orbit coupling isn't set up here for magnets. The change that the coupling makes in r²SCAN+rVV10 would leave a gap of 1.62 eV, but what it does to this partly filled shell there needn't hold in HSE06.", "The remaining notes are on the crystal's structure and ground state.", "The ground state's moments on plutonium are the spins alone, without the orbital moments that spin–orbit coupling brings. The real moments on plutonium, and their order, may be quite different, or they may vanish."]}, "run_times": {"this_property": ["HSE06 single point with band energies, 2 runs (16 atoms, 18 k-points, bands at 8 k-points, spin-polarised): 15 to 19 min each on 32 vCPUs (Intel Xeon).", "PBEsol+U single point, 2 runs (16 atoms, 6 k-points, spin-polarised): 30 s to 1.7 min each on 4 vCPUs (Intel Xeon).", "PBEsol+U search for the lowest filling of the orbitals (16 atoms, 6 k-points, spin-polarised, light settings): 5.1 min on 4 vCPUs (Intel Xeon).", "Together these used 19 vCPU-hours."]}}